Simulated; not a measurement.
{"formula": "Sc9In2Al", "space_group": "P4/mmm", "property": "electric field gradients and quadrupole couplings", "method": {"name": "r²SCAN", "program": "dft", "known_error": "In our tests on 74 crystals, none a known magnet or with a U, 83 quadrupole couplings lay typically 10% from the measured ones, but small ones can be far off, and in four salts with nearly degenerate d orbitals Fe's Mössbauer splittings were mostly 1.6 to 3 times too large."}, "notes": ["The gradients are for atoms at rest. Vzz is the tensor's principal value of largest size. A coupling is the size of eQVzz/h, for the isotope's tabulated quadrupole moment Q (Stone, IAEA, INDC(NDS)-0833, 2021). A site's number counts its element's sites in the structure's order.", "Spin–orbit coupling is left out, which can move the gradients at and beside In. In our tests it moved some heavy elements' by next to nothing, and Bi's in Bi₂Se₃ by over half.", "The gradients are those of the magnetic state, whose order, uneven filling of the orbitals or slight distortion can give a site a gradient or an asymmetry that the structure's symmetry forbids. Where it makes a site's atoms differ, the largest is given. An NQR line leaves out the hyperfine field of that order, which would split it.", "The remaining notes are on the crystal's structure and ground state.", "r²SCAN can give a metal moments that are too large, or that the real one lacks, and can choose the wrong order."], "caution": "Some of these results are doubtful; see the notes after them.", "values": {"sites": {"Sc1": {"Vzz_1e21_V_per_m2": -1.33, "asymmetry": 0.0, "isotope": "45Sc", "quadrupole_coupling_size_MHz": 7.07, "highest_NQR_line_MHz": 1.51}, "Sc2": {"Vzz_1e21_V_per_m2": -1.69, "asymmetry": 0.08, "isotope": "45Sc", "quadrupole_coupling_size_MHz": 8.97, "highest_NQR_line_MHz": 1.92}, "Sc3": {"Vzz_1e21_V_per_m2": -1.32, "asymmetry": 0.0, "isotope": "45Sc", "quadrupole_coupling_size_MHz": 7.01, "highest_NQR_line_MHz": 1.5}, "Sc4": {"Vzz_1e21_V_per_m2": -1.18, "asymmetry": 0.03, "isotope": "45Sc", "quadrupole_coupling_size_MHz": 6.25, "highest_NQR_line_MHz": 1.34}, "In": {"Vzz_1e21_V_per_m2": 0.64, "asymmetry": 0.0, "isotope": "115In", "quadrupole_coupling_size_MHz": 11.9, "highest_NQR_line_MHz": 1.98}, "Al": {"Vzz_1e21_V_per_m2": -0.26, "asymmetry": 0.0, "Vzz_axis": "along c", "isotope": "27Al", "quadrupole_coupling_size_MHz": 0.909, "highest_NQR_line_MHz": 0.273}}}, "structure": {"cell": {"a": 4.498, "c": 13.493}, "sites": [["Sc", "1a", 0, 0, 0], ["Sc", "2e", 0, 0.5, 0.5], ["Sc", "2g", 0, 0, 0.3319], ["Sc", "4i", 0, 0.5, 0.1623], ["In", "2h", 0.5, 0.5, 0.3317], ["Al", "1c", 0.5, 0.5, 0]], "relaxed_in": "r²SCAN", "starting_structure": "a calculated one from the Alexandria database"}, "ground_state": {"method": "r²SCAN", "program": "dft", "energy_above_hull_meV_per_atom": 24, "magnetic_order": "ferromagnetic"}, "notes_on_the_results": {"notes": ["By Löwdin's projections, Al's p orbital along the axis of Vzz holds 0.99 electrons, and the two across it 0.97 each on average. These counts move charge from anions to cations, so they compare only between sites with like neighbours, and to about 0.03 electron. In our tests an imbalance of under 0.2 electron followed the gradient poorly.", "At Sc1, Sc2, Sc3, Sc4 and In, a coarser mesh of k-points may change the gradient by up to a quarter, or by 0.04 × 10²¹ V/m² where it is small."]}, "run_times": {"this_property": ["r²SCAN single point with electric field gradients, 2 runs (12 atoms, spin-polarised): 30 s (324 k-points) and 43 s (726 k-points) on 16 vCPUs (AMD EPYC).", "r²SCAN single point (12 atoms, 324 k-points, spin-polarised): 26 s on 16 vCPUs (AMD EPYC).", "Together these used 26 vCPU-minutes."]}}